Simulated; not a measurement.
{"formula": "NaPbCuF6", "space_group": "P312", "property": "refractive index and optical absorption", "method": {"name": "r²SCAN by independent particles, moved to HSE06's gap, without excitons, local fields, phonons or spin–orbit coupling", "program": "dft", "known_error": "We have no test on magnets, and in our tests on 54 other crystals with direct gaps over 1.2 eV, it missed the refractive index measured below the gap by 3% on average."}, "notes": ["In a magnet one shift for all transitions is crude, and those within an ion's own shell, which colour many such crystals, are missing. Its magnetic order, with its orbitals, has less symmetry than the given structure, and so adds to any difference between polarisations. Domains, or warmth, would average that part out. If p, d or f levels of Pb form a band edge, spin–orbit coupling mixes them, which can brighten a weak or forbidden transition, though not one that parity forbids.", "The onsets share the error of HSE06's gap. In our tests on 44 magnetic insulators of 3d metals, HSE06 missed the measured gap, mostly an edge of absorption, by 0.7 eV on average, and was usually too wide.", "The remaining notes are on the crystal's structure and ground state.", "A non-collinear magnetic order, of which none was calculated, may be lower.", "r²SCAN can choose the wrong magnetic order, or give one to a crystal that really has none."], "caution": "Some of these results are doubtful; see the notes after them.", "values": {"refractive_index_at_long_wavelengths": 1.86, "electronic_permittivity": 3.48, "refractive_index_at_589_nm": 2.21, "refractive_index_at_589_nm_by_polarisation": {"across c": 2.14, "along c": 2.33}, "birefringence_at_long_wavelengths": 0.077, "birefringence_at_589_nm": 0.21, "abbe_number": null, "onset_of_direct_absorption_at_1_per_μm_eV": 2.44, "onset_above_band_gap_eV": 0.13, "onset_of_direct_absorption_at_10_per_μm_eV": 2.48, "direct_absorption_at_589_nm_per_μm": 0, "efficiency_of_an_ideal_solar_cell_0.5_μm_thick_by_direct_absorption_percent": 12.6}, "structure": {"cell": {"a": 5.468, "c": 5.046}, "sites": [["Na", "1a", 0, 0, 0], ["Pb", "1d", "1/3", "2/3", 0.5], ["Cu", "1e", "2/3", "1/3", 0], ["F", "6l", 0.3802, 0.0484, 0.7849]], "relaxed_in": "r²SCAN", "starting_structure": "a calculated one from the Alexandria database"}, "ground_state": {"method": "r²SCAN", "program": "dft", "energy_above_hull_meV_per_atom": 31, "magnetic_order": "antiferromagnetic"}, "notes_on_the_results": {"notes": ["Every transition is moved up by 1.20 eV, which makes the least direct gap 2.44 eV, as in HSE06. The band gap in HSE06 is 2.31 eV, and without phonons nothing is absorbed between the two.", "The transition across r²SCAN's least direct gap is weak: its Kane energy 2|p|²/m is 0.38 eV, as a mean over polarisations (0.21 across c and 0.73 along c). No transition at that point up to 3.0 eV higher has a mean Kane energy of 1 eV. But absorption is strong just above that gap, so the transition across the least direct gap doesn't describe the edge.", "The polarisations' onsets lie close together: their spread, from where one reaches 1 per μm to where all do, is 0.01 eV.", "Up to 9 eV, the mean ε₂, smoothed by 0.1 eV, has 5 peaks, of which the lowest in energy and the most prominent are 6.9 at 2.8 eV, 2.0 at 4.7 eV, 2.2 at 6.1 eV and 2.4 at 8.6 eV.", "The mean index rises by 0.9219 from 656 to 486 nm, for an Abbe number of 1.3, which doesn't count, since the crystal absorbs at or near those wavelengths.", "Sunlight (AM1.5G) offers 8.7 mA/cm² above the band gap of 2.31 eV, of which a film 500 nm thick on a mirror, with no reflection at its front, absorbs 6.8 by direct transitions. With only the radiative loss of a perfect absorber with that gap, a film's efficiency would be 12.6%.", "The order of its spins splits polarisations that the given structure makes alike, so the spread of the onsets is unsure, and the birefringence may owe something to that order.", "The remaining notes are on the crystal's structure and ground state.", "Without a U, the gap in r²SCAN of a compound with moments on an open d shell can be several times too narrow."]}, "run_times": {"this_property": ["HSE06 single point with band energies (18 atoms, 30 k-points, bands at 8 k-points, spin-polarised): 92 s on 16 vCPUs (Intel Xeon).", "r²SCAN single point with independent-particle optics (18 atoms, 192 k-points, 140 bands, k·p interpolation between the k-points, spin-polarised): 51 s on 16 vCPUs (AMD EPYC).", "r²SCAN single point with independent-particle optics (18 atoms, 192 k-points, 1 k-point for the optics, 24 empty bands, spin-polarised): 69 s on 16 vCPUs (Intel Xeon).", "Together these used 57 vCPU-minutes."]}}